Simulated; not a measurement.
{"series": "on bare Pt(111): AlL₃ dissociates at its bond to L", "what_changes": "the ligand L", "about": "These values are gathered from the members' own records, and the series may have further members that aren't given here. A pair of members is compared in the methods that have both. The methods disagree on it if two put it in opposite orders, each by more than any stated margin, and it's otherwise too close to tell if one is within that margin. Signs are counted likewise. A percentage is null where the mean size is within the margin. Agreement between methods doesn't show that they're right.", "quantities": [{"quantity": "the saddle's energy from the gas, in eV", "methods_and_checks": ["Plane-wave PAW DFT on slabs in the DFT code, with no zero-point terms. A learned potential proposed the structures, r²SCAN+rVV10 converged them, and any other method is a single point on those. This sort of step missed our check against measurements. Against 10 barriers from the gas to the dissociation of H₂, CH₄ and NH₃ on elemental metals, derived from experiments, r²SCAN+rVV10 was off by 0.34 eV on average (55% of their mean size), and too low in 9. Of 24 differences over 0.3 eV between those cases, r²SCAN+rVV10 had the right sign in 24, and was off by 0.26 eV (35%) on average. Most of the references are for a rigid face, where ours relaxes. That of H₂ on Ru is on the way in from the gas, where ours is a later saddle. No precursor was checked. RPBE has no dispersion term, so can put a state that dispersion binds, as it does a large adsorbed molecule, far too high. The methods' agreement is therefore also counted without it."], "members": [{"member": "Cl (monomer)", "note": "Its own record lists a doubt.", "r²SCAN+rVV10": -1.76, "rev-vdW-DF2": -1.41, "RPBE": -0.14}, {"member": "Me (monomer)", "note": "Its own record lists a doubt. Its path starts with one bond already parted, for which no saddle was located.", "r²SCAN+rVV10": -3.01, "rev-vdW-DF2": -2.54, "RPBE": -1.2}], "agreement": {"margin": 0.03, "all methods but RPBE": {"on_each_member's_sign": {"agree": 2, "disagree": 0}, "on_each_pair's_order": {"agree": 1, "disagree": 0}}, "all methods": {"on_each_member's_sign": {"agree": 2, "disagree": 0}, "on_each_pair's_order": {"agree": 1, "disagree": 0}}, "rev-vdW-DF2 against r²SCAN+rVV10": {"on_each_member's_sign": {"agree": 2, "disagree": 0}, "on_each_pair's_order": {"agree": 1, "disagree": 0}, "mean_difference": 0.41, "mean_absolute_difference_as_percent_of_the_mean_size": 17.2, "mean_absolute_difference_in_changes_between_members_as_percent_of_their_mean_size": 9.6}, "RPBE against r²SCAN+rVV10": {"on_each_member's_sign": {"agree": 2, "disagree": 0}, "on_each_pair's_order": {"agree": 1, "disagree": 0}, "mean_difference": 1.71, "mean_absolute_difference_as_percent_of_the_mean_size": 71.9, "mean_absolute_difference_in_changes_between_members_as_percent_of_their_mean_size": 15.2}}}]}